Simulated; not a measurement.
{"step": "CCHCHCCHC(C)O* → CCHCHCCHCO* + C*", "face": "Rh(211)", "about": "Part of a network of reactions for the thermal atomic layer deposition of Rh on itself. The slab was cut from the crystal at rev-vdW-DF2's lattice (a = 3.811 Å), and is 8.4 Å thick, with its lowest 50% of atoms held. It has (111) terraces three atoms wide, between (100) steps. In rev-vdW-DF2's tests of this slab with Cl, CO and an adatom, a finer k-mesh than the energies' moved an energy of adsorption by up to 0.02 eV (1.3%), a wider cell (where the site was the same) by 0.006 eV (0.4%), and more held layers by 0.03 eV (1.7%), where the percentages are of those energies' mean size. The clean slab has no moment in rev-vdW-DF2, but r²SCAN+rVV10 has a magnetic state that is 2 meV an atom lower, which isn't used.", "method": "Plane-wave PAW DFT in our DFT code. rev-vdW-DF2 made the structures and vibrations, from starts that learned potentials proposed, and r²SCAN+rVV10, optB88-vdW and RPBE are single points on those structures. optB88-vdW is close kin to rev-vdW-DF2, so their agreement shows little, and RPBE has no dispersion, so it binds large fragments too weakly. A star marks what is adsorbed. Each fragment is alone in its cell on a clean face, where a film that grows is crowded and rough. Energies are electronic, with no zero-point energy unless they say so. The slab is Rh72, with its lowest 36 atoms held, in a cell of 1.07 nm² by 25 Å, with a dipole correction. Its k-mesh is 2×2 shifted for structures and 3×3 for energies, which are extrapolated from a Gaussian smearing of 0.2 eV. Each energy had a search for lower electronic states. rev-vdW-DF2's also tested for a magnet, and the other methods have spin only where it found one. Wavenumbers are with the slab held still, so by the reduced mass the stretch of a bond to one of its atoms is too low, by up to about half where that atom is much the lighter. Reactants and products are each at their lowest found, and apart, from runs that aren't among those timed here. Atoms count as bonded within 1.22 times the sum of their covalent radii plus 0.1 Å, and hollows of different stacking aren't told apart.", "search": "The learned potential PET-MAD began 18 scans and 40 guesses with the bonds half made, and refined the lowest, which it also tried at 24 other places. Another learned potential climbed from 32 copies of the lowest tops. DFT tried 1 of the lowest paths, and a lower one may exist. Moves between sites and conformers are taken to be faster than the step. One calculator jumped between all these structures, which is the likely cause of any warning on its trajectory's energy.", "known_errors": ["Against 15 barriers of small molecules on Ru, Rh, Ir and NiAl, derived from measurements (three are those of functionals that match molecular beams, one of them RPBE), the mean absolute error was 0.41 eV (46% of the mean size) in rev-vdW-DF2, 0.50 (55%) in r²SCAN+rVV10, 0.35 (39%) in optB88-vdW and 0.16 (18%) in RPBE. On average rev-vdW-DF2 put the 7 from the gas 0.56 eV (77%) too low, the 5 splittings on the surface 0.29 eV (31%) too low and the 3 recombinations 0.28 eV (22%) too high. In rev-vdW-DF2, 29 differences between them of over 0.2 eV (0.87 on average) were 58% off, and 86% had the right sign. So rev-vdW-DF2 missed our pass mark (0.2 eV and 25%, with differences under 50% off and 85% right in sign). RPBE met it. Trends between faces are barely tested. No measured case had a halogen, a precursor or a large ligand, or was on Mo or a silicide.", "A random 162 steps were searched again on PET-MAD alone, about three times as hard and from another seed. In rev-vdW-DF2 its top was over 0.1 eV lower (about 14% of a typical barrier) in 24, and that much higher in 11. Only 10 of the lower ones were converged saddles that lead to the products, and those were at most 0.5 eV lower.", "As a test of the program alone, VASP made r²SCAN+rVV10 single points on the same structures for 1099 steps of smaller fragments without spin. Its barriers differed from our DFT code's by a mean 0.004 eV (0.6% of their mean size), and by at most 0.03."], "outcome": "The top is a saddle that was converged on DFT's forces, with a negative curvature along its mode. DFT relaxations from its two sides gave the structures before and after it. Those could stop at 0.05 eV/Å, so either may be a shelf and no true minimum.", "top_above_the_reactants_eV": {"rev-vdW-DF2": 0.66, "r²SCAN+rVV10": 0.74, "optB88-vdW": 0.75, "RPBE": 0.82, "range": "0.16 eV, 22% of their mean size (0.09 eV without RPBE)"}, "reaction_energy_eV": {"rev-vdW-DF2": -0.74, "r²SCAN+rVV10": -0.8, "optB88-vdW": -0.67, "RPBE": -0.58, "range": "0.22 eV, 32% of their mean size (0.13 eV without RPBE)", "signs": "agree"}, "rates": {"about": "By transition-state theory, at kT/h over the highest in free energy of the top and the two sides, with no tunnelling, diffusion or count of equivalent paths. Where two fragments meet, a constant is per site, and is to be multiplied by both coverages. The adsorbate's atoms vibrate harmonically on a rigid slab, with imaginary modes and those under 50 cm⁻¹ raised to that, which understates the entropy of what is loosely bound.", "°C": [200, 300, 400], "forward": {"rev-vdW-DF2_zero_point_change_to_the_top_eV": -0.11, "rev-vdW-DF2_prefactor_over_the_top_at_300_°C_per_s": "1.6e+13", "log10_rate_constant_per_s": {"rev-vdW-DF2": [7.3, 8.4, 9.2], "r²SCAN+rVV10": [6.5, 7.7, 8.6], "optB88-vdW": [6.3, 7.6, 8.5], "RPBE": [5.6, 7.0, 8.0], "range": [1.7, 1.4, 1.2], "range_without_RPBE": [1.0, 0.8, 0.7]}}, "backward": {"rev-vdW-DF2_zero_point_change_to_the_top_eV": -0.03, "rev-vdW-DF2_prefactor_over_the_top_at_300_°C_per_s": "5.7e+12", "log10_rate_constant_per_s": {"rev-vdW-DF2": [-1.9, 0.7, 2.5], "r²SCAN+rVV10": [-3.3, -0.5, 1.5], "optB88-vdW": [-2.1, 0.5, 2.3], "RPBE": [-1.9, 0.6, 2.5], "range": [1.4, 1.2, 1.0], "range_without_RPBE": [1.4, 1.2, 1.0]}}}, "in_rev-vdW-DF2": {"apart": {"CCHCHCCHC(C)O*": "C to 3 Rh (×2); C to 1 Rh (×4); C to 2 Rh; O to 1 Rh", "C*": "C to 5 Rh", "CCHCHCCHCO*": "C to 3 Rh; C to 1 Rh (×3); C to 2 Rh (×2); O to 1 Rh"}, "along_the_path": {"before": {"eV_against_the_top_on_the_structures_mesh": -0.59, "parting_C9–C10_Å": 1.46, "bonded": "C to 3 Rh; C to 1 Rh (×4); C to 2 Rh; C to 4 Rh; O to 2 Rh"}, "top": {"eV_against_the_top_on_the_structures_mesh": 0.0, "parting_C9–C10_Å": 1.77, "bonded": "C to 3 Rh; C to 1 Rh (×3); C to 2 Rh (×2); C to 5 Rh; O to 1 Rh"}, "after": {"eV_against_the_top_on_the_structures_mesh": -1.17, "parting_C9–C10_Å": 2.9, "bonded": "C to 3 Rh; C to 1 Rh (×3); C to 2 Rh (×2); C to 5 Rh; O to 1 Rh"}}, "at_the_top": {"bonds_to_the_slab_Å": {"C1–Rh(s)": [1.98, 1.98, 2.06], "C2–Rh(s)": [2.26], "C4–Rh(s)": [2.34], "C6–Rh(s)": [2.04, 2.08], "C7–Rh(s)": [2.26], "C9–Rh(s)": [2.07, 2.53], "C10–Rh(s)": [1.98, 2.02, 2.05, 2.05, 2.4], "O11–Rh(s)": [2.18]}, "own_bonds_Å": {"C1–C2": 1.47, "C2–C4": 1.46, "C4–C6": 1.45, "C6–C7": 1.47, "C7–C9": 1.49, "C9–C10": 1.77, "C9–O11": 1.28}, "bader_charge_e": -1.35, "bader_charges_e": {"C1": -0.32, "C2": -0.07, "C4": -0.07, "C6": -0.18, "C7": -0.08, "C9": 0.7, "C10": -0.47, "O11": -1.02}, "work_function_eV": {"clean": 5.15, "with_it": 4.8}, "d_band_centre_of_the_bonded_atoms_when_clean_eV": -1.81, "largest_move_of_a_slab_atom_Å": 0.25, "wavenumbers_cm-1": "500i 144 219 256 259 291 334 380 398 401 432 467 494 502 534 555 580 674 753 832 844 925 978 1056 1085 1157 1243 1266 1318 1342 2958 2983 3007", "structure_Å": "C1 0.00 0.00 0.25; C2 -0.92 -0.63 1.20; H3 -0.44 -1.16 2.04; C4 -2.26 -0.13 1.47; H5 -2.63 -0.35 2.48; C6 -3.00 0.84 0.70; C7 -4.17 1.55 1.25; H8 -4.28 1.50 2.35; C9 -4.61 2.83 0.64; C10 -6.16 2.74 -0.21; O11 -4.43 3.98 1.17; Rh(s) -0.44 -0.81 -1.51; Rh(s) -0.09 1.77 -0.63; Rh(s) 1.91 -0.02 -0.51; Rh(s) -1.75 -2.41 0.07; Rh(s) -3.95 -0.89 0.05; Rh(s) -2.53 0.98 -1.28; Rh(s) -6.01 0.76 0.21; Rh(s) -4.51 2.68 -1.42; Rh(s) -7.03 1.75 -2.21; Rh(s) -6.65 4.36 -1.36; Rh(s) -8.11 2.64 0.10; Rh(s) -4.19 5.25 -0.59"}}, "run_times": ["a search for a fragment's poses with the learned potential PET-MAD (83 atoms): 612 s on 16 vCPUs (AMD EPYC).", "a search for a step's saddles with the learned potential PET-MAD (83 atoms): 640 s on 16 vCPUs (Intel Xeon).", "rev-vdW-DF2 search for a saddle and its ends in our DFT code, with the learned potential PET-MAD choosing the steps (83 atoms): 1,287 s on 16 vCPUs (Intel Xeon).", "rev-vdW-DF2 relaxation of a slab in our DFT code (72 atoms): 34 s on 16 vCPUs (AMD EPYC).", "rev-vdW-DF2 single point on a slab in our DFT code, with a search for lower electronic states, 3 runs (72 to 83 atoms): 25 to 420 s each on 16 vCPUs (AMD EPYC).", "r²SCAN+rVV10 single point on a slab in our DFT code, with a search for lower electronic states, 2 runs (72 to 83 atoms): 122 to 879 s each on 16 vCPUs (AMD EPYC, Intel Xeon).", "optB88-vdW single point on a slab in our DFT code, with a search for lower electronic states, 2 runs (72 to 83 atoms): 38 to 156 s each on 16 vCPUs (AMD EPYC, Intel Xeon).", "RPBE single point on a slab in our DFT code, with a search for lower electronic states, 2 runs (72 to 83 atoms): 29 to 44 s each on 16 vCPUs (AMD EPYC).", "searches for saddles and their ends with a learned potential, and not DFT (83 atoms): 26 s on one shared H100.", "rev-vdW-DF2 force constants of an adsorbate by finite differences in our DFT code, 2 runs (83 atoms): 706 to 736 s each on 16 vCPUs (AMD EPYC, Intel Xeon)."]}